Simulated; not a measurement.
{"property": "adsorption energy", "adsorbate": "H2O", "adsorbate_name": "water", "adsorbate_formula": "H2O", "surface": "bare C54-TiSi₂(001)", "series": ["Adsorption of the hydrides of C, N, O and F on bare C54-TiSi₂(001), changing the element", "Adsorption of the hydrides of group 16 on bare C54-TiSi₂(001), changing the element", "Adsorption of water and the alcohols, ROH, on bare C54-TiSi₂(001), changing the group R", "Adsorption of OHx on bare C54-TiSi₂(001), changing the number of H", "Adsorption of oxidants on bare C54-TiSi₂(001), changing the oxidant", "Adsorption of H2O on bare silicides and aluminides, changing the compound"], "definition": "The energy of the slab with one adsorbate, less those of the relaxed clean slab and the free adsorbate, so that a negative one means binding. It has no zero-point, thermal or spin–orbit term.", "method": "Plane-wave PAW DFT, with a dipole correction and Gaussian smearing of 0.2 eV, extrapolated to none. r²SCAN+rVV10 relaxed the slabs at a cutoff of 570 eV with a shifted 2×2 mesh, and their energies are single points with a Γ-centred 3×3 mesh. rev-vdW-DF2, vdW-DF2, optB88-vdW and RPBE each relaxed the lowest structure and its references again, with no search of its own (so a looser form may be lower in it) and with the slab scaled to its own lattice, at 510 eV (570 for vdW-DF2 and optB88-vdW). The free adsorbate is in a box, at Γ with 0.01 eV of smearing. The DFT code's cutoffs are the middle of a smooth edge, and its single points have its search for lower electronic states. The slab's runs have no spin.", "slab": "The slab was cut from the bulk crystal, with 4 atomic layers. The lowest 2 are held at the bulk's places. Its cell has 32 Ti and 64 Si, and one adsorbate on one side, which is 0.64 per nm².", "search": "The learned potential PET-MAD with D3 and another learned potential proposed poses from 208 starts and 24 further moves. DFT took a few steps in 10 trials, and went on to relax 5. The search was for the whole molecule, and didn't look for its reactions, whose products may lie much lower. Starts were put in contact, so a barrier may lie between the gas and a structure here.", "known_errors": "This sort of face wasn't checked against measurements. On others r²SCAN+rVV10 mostly bound small adsorbates too strongly, with mean errors of 23% for atoms, radicals and CO on bare metals, 31% for other molecules there and 41% on bare conducting compounds. Against the RPA on its own structures, on Cu, Ru, Mo and TiN, r²SCAN+rVV10 bound molecules more strongly by 0.42 eV on average (44%, in 38 cases), and atoms and radicals by 0.45 eV (12%, in 17). rev-vdW-DF2 did so by 21% and 13%. In 70 random cases, two searches that were at least as thorough as this one differed by over 0.05 eV in five (by up to 1.2 eV, or about 50%), and in a sixth only one of them found a minimum with the molecule whole. So a lower structure is missed in a few per cent or more. In 25 cases, 1.3 to 2 times the area moved the energy by 0.02 eV on average (1%), and 0.19 at most. On ten metallic faces two more held layers moved CO's and O's energies by 0.06 eV on average (2%), and by 0.13 at most.", "notes": ["This four-layer slab takes a slight (2×1) distortion, which is calculated and not a measured one.", "The energies here count from a higher, metastable form."], "adsorption_energy_eV": {"r²SCAN+rVV10": -1.03, "rev-vdW-DF2": -0.93, "vdW-DF2": null, "optB88-vdW": -0.97, "RPBE": -0.56}, "why_null": {"vdW-DF2": "The slab doesn't keep its form in that functional, where atoms of the clean one moved by up to 1.1 Å."}, "agreement": "The 4 functionals agree on the sign. They span 0.47 eV, or 46% of r²SCAN+rVV10's value.", "log10_of_the_desorption_rate_per_s": {"about": "Only an estimate, which takes the binding energy for the barrier. Its prefactor of 1e15 per second is assumed, and could be off by two or three powers of ten. Each 0.1 eV of error in the energy is about another, and r²SCAN+rVV10 mostly binds too strongly, so the true rate is probably higher, and may lie outside the range. A reaction may come first.", "150 °C": {"r²SCAN+rVV10": 3, "range_over_the_functionals": [3, 8]}, "300 °C": {"r²SCAN+rVV10": 6, "range_over_the_functionals": [6, 10]}}, "in_r²SCAN+rVV10": {"geometry": {"about": "A bond here is a distance within 0.4 Å of the sum of two covalent radii, or 0.3 Å with H.", "binding": "Its O is bonded to 1 Ti of the surface.", "bonds_to_the_surface": {"adsorbate O (which had bonds to 2 H) to surface Ti": {"ang": [2.2], "bond_index_ICOBI": [0.28]}}, "height_of_its_lowest_O_over_the_outermost_Si_and_Ti_ang": 2.26, "its_most_changed_bonds_free_and_adsorbed_ang": {"O–H": [[0.96, 0.969], [0.96, 0.968]]}, "angles_free_and_adsorbed_deg": {"at its bonded O": [[104.4], [105.7]]}, "largest_move_in_the_slab_but_for_H_ang": {"Ti": 0.1}, "shortest_distance_to_its_periodic_images_ang": 11.19}, "parts_of_the_energy_eV": {"straining_the_slab": 0.04, "straining_the_adsorbate": 0.01, "joining_the_two_in_those_shapes": -1.08}, "rVV10's_term_within_the_whole_eV": -0.12, "bader_charges_e": {"net_on_the_adsorbate's_atoms": 0.0, "at_its_closest_bonds_before_and_after": {"adsorbate O (which had bonds to 2 H)": [-1.14, -1.22], "surface Ti": [1.23, 1.34]}}, "dipole_of_the_free_adsorbate_debye": 1.84, "work_function_clean_and_covered_eV": [3.84, 3.54], "d_band_centre_of_the_clean_site_from_the_fermi_level_eV": {"Ti": 0.97}, "vibrations": {"about": "Harmonic and unscaled. The slab is fixed but for atoms bonded to the adsorbate (unless 6.5 or more times as heavy as their partner), so some modes are partly the slab's. The zero-point change is with all of it fixed. The adsorbed list has only modes with over 12% of their kinetic energy on the adsorbate. Modes against the surface are rough, and those under 100 cm⁻¹ aren't listed.", "free_per_cm": [3914, 3808, 1639], "adsorbed_per_cm": [3757, 3670, 1603, 535, 486, 339, 187, 109], "change_of_zero_point_energy_on_adsorption_eV": 0.08}, "structure": {"about": "In Å, from the slab's nearest atom, with z along the outward normal.", "cell_ang": [[12.547, 0.0, 0.0], [-1.763, 12.492, 0.0], [0.0, 0.0, 23.0]], "adsorbate": ["O -0.10 0.12 2.20", "H -0.56 0.95 2.41", "H 0.82 0.26 2.46"], "nearest_atoms_of_the_slab": ["Ti 0.00 0.00 0.00", "Si -0.88 2.72 0.00", "Si 1.93 1.94 -0.03", "Si 2.77 -0.43 -0.02", "Si -2.73 0.69 -0.11", "Si 0.84 -2.46 -0.10", "Si -1.68 -2.37 -0.11", "Ti -3.60 3.12 -0.10", "Si -0.42 1.30 -2.16", "Si 0.51 -1.30 -2.21"]}}, "as_the_other_functionals_relaxed_it": {"rev-vdW-DF2": {"lattice_longer_by_percent": 0.6, "bond_from_its_O_to_Ti_ang": 2.22}, "optB88-vdW": {"lattice_longer_by_percent": 1.0, "bond_from_its_O_to_Ti_ang": 2.22}, "RPBE": {"lattice_longer_by_percent": 1.3, "bond_from_its_O_to_Ti_ang": 2.29}}, "orbital_levels_from_the_vacuum_eV": {"about": "An empty level within 1.2 eV of the vacuum is left out.", "r²SCAN+rVV10": {"free_adsorbate": {"highest_filled": -7.59}}}, "runs_below": "They are those on the slab with its adsorbate, and any that ran out of memory. The references' had like inputs, and are left out with their warnings. The first steps were stopped after six on purpose, which the DFT code can call a failure.", "run_times": ["relaxations with a learned potential, and not DFT (99 atoms): 26 s on one shared H100.", "search for poses with the learned potential PET-MAD-S 1.6.0 and D3 (99 atoms): 715 s on 16 vCPUs (AMD EPYC).", "r²SCAN+rVV10 first steps from several poses in the DFT code, 3 runs (99 atoms): 356 to 802 s each on 8 vCPUs (AMD EPYC).", "r²SCAN+rVV10 relaxation, 3 runs (99 atoms): 240 to 484 s each on 8 vCPUs (AMD EPYC).", "r²SCAN+rVV10 forces at displaced structures, for vibrations, in the DFT code (99 atoms): 1,530 s on 8 vCPUs (AMD EPYC).", "run in the DFT code that needed more memory, 2 runs: 457 to 600 s each on 8 vCPUs (AMD EPYC).", "r²SCAN+rVV10 single point (99 atoms): 478 s on 16 vCPUs (AMD EPYC).", "r²SCAN+rVV10 single point (99 atoms): 650 s on 8 vCPUs (AMD EPYC).", "rev-vdW-DF2 relaxation (99 atoms): 257 s on 8 vCPUs (AMD EPYC).", "rev-vdW-DF2 single point (99 atoms): 116 s on 8 vCPUs (AMD EPYC).", "vdW-DF2 relaxation (99 atoms): 836 s on 8 vCPUs (AMD EPYC).", "vdW-DF2 single point (99 atoms): 150 s on 8 vCPUs (AMD EPYC).", "optB88-vdW relaxation (99 atoms): 276 s on 8 vCPUs (AMD EPYC).", "optB88-vdW single point (99 atoms): 213 s on 8 vCPUs (AMD EPYC).", "RPBE relaxation (99 atoms): 162 s on 8 vCPUs (AMD EPYC).", "RPBE single point (99 atoms): 126 s on 8 vCPUs (AMD EPYC)."]}